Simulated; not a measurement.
{"material": "amorphous Al₀.₉Ca₀.₁O₁.₄₅ on GaN", "family": "amorphous insulators on GaN and silicon carbide", "design": {"channel": "GaN", "host": "Al", "guest": "Ca", "share": 0.1, "nitrogen": 0}, "what": "one cell of amorphous Al₀.₉Ca₀.₁O₁.₄₅", "formula": "Al46Ca5O74", "method": "Quenched from the melt with the learned potential PET-MAD, which also gave the vibrations, and relaxed with its cell in r²SCAN (our DFT code). The gap with vibrations is from one snapshot, so its difference from the gap at rest is noisy. A gap is at Γ. It passes over one filled level for every 20 anions, and up to as many empty ones that are spread over fewer than ten atoms. Our DFT code is version 0.2.0, and VASP is version 6.6.1, in our patched build r10. PET-MAD gives forces in two ways, as the gradient of its energy and by a quicker direct prediction, which needn't agree with it. This cell was quenched with the gradient, and the glasses in the method's own check against measurements with the direct forces. The optical permittivity is from r²SCAN in VASP.", "check_against_measurements": {"summary": "Barriers for holes were compared with 18 photoemission values from three groups, mostly of simple oxides on GaN. A change of insulator within one group's values was 0.63 eV off, against 1.03 eV for predicting no change, but among the metal oxides alone it was hardly better than predicting no change. Barriers for electrons failed the same check (1.6 eV off, no better than no change), and oxynitrides, the interface's own dipole and the other properties are unchecked.", "properties": {"barrier for holes": {"bar": "missed, with an error in a change of 0.63 eV, where 0.5 was allowed and predicting no change gives 1.03", "least_change_taken_as_resolved": "0.65 eV"}}, "failed": {"barrier for electrons": "an error in a change of 1.63 eV, against a bar of 0.50 and 1.60 for predicting no change"}}, "known_limit": "Against 12 measured cases on GaN and SiC, ten of this method's conduction edges were within about 0.8 eV, as often high as low. MgO's was about 3 eV too low, and that of an oxide of Al and Ti 1.5 eV too high. So a change in the barrier for electrons between insulators was no better than predicting none.", "caveats": ["By our own rule, a cell is partly crystallised if its cations' strongest Bragg peak is over half a perfect crystal's. Glassy ones have 0.15 to 0.4 of it, and some lie between.", "The hybrid's gaps of these glasses can miss those of real films by about 2 eV either way. Silica's is 9.9 eV against a measured 8.9 (Afanas'ev and Stesmans, 2000), and MgO's barriers on GaN are 2.3 eV for holes and 0.1 for electrons, against a measured 1.2 and 2.8 (Supardan and colleagues, 2019)."], "quench_ps": 13.8, "partly_crystallised": false, "density_g_cm3": 2.948, "optical_permittivity_zz": 2.729, "gap_ev": {"r2scan": 4.416, "hse06": 5.488, "dielectric_dependent_pbe0": 7.387, "dielectric_dependent_pbe0_with_vibrations": 7.232}, "cations": {"Al": {"anions_around": 4.413, "median_bond_angstrom": 1.796}, "Ca": {"anions_around": 5.6, "median_bond_angstrom": 2.435}}, "largest_force_left_ev_angstrom": 0.036, "structure_from_learned_potential": {"lattice_angstrom": [[11.43, 0.0, 0.0], [0.0, 11.43, 0.0], [0.0, 0.0, 11.43]], "sites_fractional": [["O", 0.6996, 0.8795, 0.2188], ["O", 0.9753, 0.2871, 0.5079], ["O", 0.9774, 0.4719, 0.6274], ["O", 0.3402, 0.6506, 0.246], ["Al", 0.0803, 0.1768, 0.5581], ["Al", 0.0797, 0.4261, 0.5187], ["Al", 0.603, 0.1845, 0.1714], ["Al", 0.7101, 0.9482, 0.0824], ["O", 0.3608, 0.4031, 0.8441], ["O", 0.0141, 0.4534, 0.3774], ["Al", 0.9235, 0.8435, 0.9514], ["Al", 0.2593, 0.0625, 0.7167], ["Al", 0.7546, 0.5039, 0.315], ["O", 0.7242, 0.5594, 0.9756], ["O", 0.9271, 0.4502, 0.0599], ["O", 0.8875, 0.9118, 0.3938], ["O", 0.7315, 0.7676, 0.8163], ["Al", 0.4154, 0.3304, 0.9725], ["Al", 0.5656, 0.3986, 0.1523], ["Al", 0.8403, 0.3362, 0.1164], ["O", 0.4315, 0.8322, 0.8376], ["Al", 0.2367, 0.1484, 0.9623], ["Al", 0.9992, 0.5873, 0.3047], ["Al", 0.0042, 0.0072, 0.7638], ["O", 0.301, 0.1258, 0.2786], ["Al", 0.3425, 0.4403, 0.4877], ["Al", 0.2766, 0.5475, 0.8609], ["Al", 0.887, 0.2123, 0.8924], ["O", 0.7779, 0.5909, 0.6994], ["O", 0.8491, 0.6166, 0.2728], ["O", 0.2056, 0.5093, 0.4984], ["O", 0.9372, 0.6068, 0.8549], ["O", 0.0639, 0.2594, 0.2551], ["Al", 0.9723, 0.0597, 0.0512], ["O", 0.7376, 0.4624, 0.4578], ["Ca", 0.2332, 0.6849, 0.419], ["O", 0.0841, 0.8776, 0.5484], ["O", 0.979, 0.1091, 0.6527], ["Al", 0.8794, 0.581, 0.9948], ["Ca", 0.9103, 0.8126, 0.2157], ["O", 0.7653, 0.3397, 0.6435], ["O", 0.6044, 0.4234, 0.7926], ["O", 0.2548, 0.5549, 0.011], ["Al", 0.5245, 0.6454, 0.5191], ["Al", 0.4697, 0.4642, 0.7242], ["Al", 0.9588, 0.8075, 0.4895], ["Al", 0.145, 0.8059, 0.6899], ["O", 0.6018, 0.9923, 0.8162], ["Al", 0.4153, 0.8974, 0.5593], ["O", 0.3956, 0.0054, 0.6788], ["O", 0.2114, 0.0922, 0.5749], ["O", 0.5585, 0.9679, 0.5397], ["O", 0.0779, 0.0805, 0.4071], ["O", 0.8436, 0.1742, 0.3707], ["O", 0.4993, 0.4613, 0.0319], ["O", 0.4896, 0.7624, 0.6116], ["O", 0.974, 0.0364, 0.2081], ["O", 0.2563, 0.795, 0.0569], ["Al", 0.5751, 0.5964, 0.0165], ["O", 0.3728, 0.383, 0.63], ["Al", 0.2412, 0.6542, 0.1276], ["Al", 0.3004, 0.8434, 0.9157], ["Al", 0.8634, 0.738, 0.7203], ["O", 0.2423, 0.1881, 0.8059], ["O", 0.191, 0.9479, 0.233], ["O", 0.5998, 0.494, 0.2641], ["O", 0.4544, 0.9139, 0.2206], ["Al", 0.129, 0.1163, 0.2411], ["O", 0.2833, 0.7971, 0.6115], ["O", 0.9376, 0.8672, 0.7974], ["O", 0.8893, 0.7263, 0.0421], ["O", 0.1326, 0.1059, 0.076], ["O", 0.3752, 0.3427, 0.3803], ["O", 0.0343, 0.6961, 0.6753], ["Al", 0.6108, 0.1155, 0.9143], ["O", 0.5693, 0.5313, 0.6097], ["O", 0.1614, 0.4785, 0.7836], ["O", 0.9401, 0.3202, 0.806], ["Al", 0.4867, 0.616, 0.2916], ["Al", 0.5595, 0.8235, 0.1664], ["O", 0.8349, 0.7873, 0.5758], ["O", 0.5441, 0.6732, 0.1466], ["Al", 0.1819, 0.9354, 0.0796], ["O", 0.8411, 0.9621, 0.0163], ["O", 0.2308, 0.7398, 0.819], ["O", 0.277, 0.2815, 0.025], ["O", 0.8961, 0.2098, 0.0487], ["Ca", 0.694, 0.8624, 0.4376], ["Al", 0.2496, 0.3435, 0.7317], ["Al", 0.9279, 0.0516, 0.3521], ["O", 0.3805, 0.5897, 0.7497], ["Al", 0.5901, 0.8294, 0.8651], ["Al", 0.4133, 0.2287, 0.2971], ["Al", 0.0303, 0.555, 0.7456], ["Al", 0.5481, 0.0446, 0.6748], ["O", 0.1534, 0.9538, 0.7574], ["O", 0.5553, 0.6616, 0.8809], ["O", 0.6033, 0.8583, 0.0174], ["Al", 0.6928, 0.6096, 0.8268], ["Al", 0.3353, 0.9728, 0.284], ["O", 0.5791, 0.7064, 0.3874], ["O", 0.6372, 0.0816, 0.0663], ["Al", 0.3762, 0.7373, 0.7243], ["O", 0.5937, 0.1882, 0.6573], ["O", 0.0442, 0.9049, 0.0255], ["O", 0.4708, 0.2754, 0.155], ["Ca", 0.6826, 0.2425, 0.4672], ["O", 0.151, 0.3086, 0.6134], ["Al", 0.9458, 0.3064, 0.3492], ["Al", 0.7201, 0.4884, 0.6041], ["O", 0.7337, 0.1985, 0.8599], ["O", 0.029, 0.7133, 0.3892], ["O", 0.5619, 0.1702, 0.3186], ["Al", 0.9212, 0.3292, 0.6579], ["O", 0.3166, 0.9245, 0.4325], ["O", 0.8316, 0.3753, 0.2649], ["Al", 0.6634, 0.2876, 0.7524], ["Al", 0.1751, 0.9787, 0.4798], ["Ca", 0.1265, 0.4043, 0.1083], ["O", 0.6848, 0.3079, 0.117], ["O", 0.2793, 0.9936, 0.9615], ["O", 0.1092, 0.6013, 0.1952], ["O", 0.4984, 0.2144, 0.9154], ["O", 0.9814, 0.0897, 0.8903], ["O", 0.4166, 0.571, 0.4396]]}, "structure_after_r2scan": {"lattice_angstrom": [[11.227, 0.024, 0.163], [0.024, 11.326, 0.012], [0.163, 0.012, 11.633]], "sites_fractional": [["O", 0.702, 0.8799, 0.2125], ["O", 0.9813, 0.287, 0.502], ["O", 0.9728, 0.4668, 0.6279], ["O", 0.3393, 0.6408, 0.2454], ["Al", 0.0826, 0.1786, 0.554], ["Al", 0.0754, 0.4261, 0.5166], ["Al", 0.6036, 0.1797, 0.1736], ["Al", 0.7098, 0.9473, 0.0772], ["O", 0.3606, 0.4103, 0.841], ["O", 0.0132, 0.4562, 0.3779], ["Al", 0.9268, 0.843, 0.9497], ["Al", 0.2568, 0.0663, 0.7149], ["Al", 0.7529, 0.5029, 0.3173], ["O", 0.722, 0.5546, 0.9725], ["O", 0.9268, 0.453, 0.0593], ["O", 0.8861, 0.9094, 0.3925], ["O", 0.7254, 0.7624, 0.8122], ["Al", 0.4137, 0.3379, 0.9645], ["Al", 0.5613, 0.3942, 0.1545], ["Al", 0.8415, 0.3379, 0.1189], ["O", 0.4324, 0.8325, 0.8296], ["Al", 0.2373, 0.1494, 0.9588], ["Al", 0.9996, 0.59, 0.3063], ["Al", 0.9995, 0.0151, 0.7649], ["O", 0.2988, 0.1235, 0.2816], ["Al", 0.3452, 0.4365, 0.492], ["Al", 0.2716, 0.5587, 0.8565], ["Al", 0.8915, 0.2192, 0.8977], ["O", 0.7821, 0.5872, 0.7007], ["O", 0.8474, 0.6197, 0.2778], ["O", 0.2057, 0.5053, 0.497], ["O", 0.9382, 0.6113, 0.8572], ["O", 0.0659, 0.2595, 0.2538], ["Al", 0.9742, 0.0603, 0.0515], ["O", 0.7401, 0.4576, 0.4578], ["Ca", 0.2363, 0.6822, 0.421], ["O", 0.076, 0.8811, 0.5532], ["O", 0.9745, 0.1284, 0.6605], ["Al", 0.8765, 0.5828, 0.9932], ["Ca", 0.9096, 0.8116, 0.2127], ["O", 0.7707, 0.335, 0.6463], ["O", 0.6075, 0.4323, 0.7936], ["O", 0.2543, 0.5582, 0.0067], ["Al", 0.5293, 0.6421, 0.5152], ["Al", 0.4702, 0.4674, 0.722], ["Al", 0.9559, 0.8073, 0.4894], ["Al", 0.1378, 0.8081, 0.6917], ["O", 0.6023, 0.9935, 0.8181], ["Al", 0.4174, 0.9042, 0.5565], ["O", 0.3953, 0.0074, 0.6783], ["O", 0.211, 0.0911, 0.5739], ["O", 0.5632, 0.9769, 0.5416], ["O", 0.0771, 0.0772, 0.4073], ["O", 0.8419, 0.1752, 0.3751], ["O", 0.4957, 0.4578, 0.0367], ["O", 0.4903, 0.7652, 0.6001], ["O", 0.9717, 0.036, 0.2074], ["O", 0.2638, 0.7948, 0.0553], ["Al", 0.5727, 0.5937, 0.0178], ["O", 0.3739, 0.3835, 0.6324], ["Al", 0.2436, 0.6534, 0.1265], ["Al", 0.3007, 0.8419, 0.9127], ["Al", 0.8591, 0.7379, 0.7187], ["O", 0.2421, 0.1915, 0.805], ["O", 0.1906, 0.9454, 0.23], ["O", 0.598, 0.4874, 0.2659], ["O", 0.4539, 0.9068, 0.2221], ["Al", 0.1305, 0.1152, 0.2396], ["O", 0.2799, 0.8041, 0.613], ["O", 0.9347, 0.8716, 0.7971], ["O", 0.8816, 0.7292, 0.0414], ["O", 0.1363, 0.1044, 0.0769], ["O", 0.386, 0.3302, 0.3968], ["O", 0.0301, 0.6943, 0.675], ["Al", 0.6122, 0.1169, 0.9148], ["O", 0.5754, 0.5308, 0.6082], ["O", 0.1595, 0.4821, 0.7822], ["O", 0.9429, 0.3294, 0.8115], ["Al", 0.4881, 0.6116, 0.292], ["Al", 0.5625, 0.8191, 0.1655], ["O", 0.8297, 0.7877, 0.5767], ["O", 0.548, 0.6682, 0.1486], ["Al", 0.1857, 0.9357, 0.0787], ["O", 0.8433, 0.9663, 0.0114], ["O", 0.2266, 0.7399, 0.8195], ["O", 0.2766, 0.2833, 0.0202], ["O", 0.9001, 0.2118, 0.0507], ["Ca", 0.6916, 0.8631, 0.4367], ["Al", 0.2468, 0.3475, 0.7327], ["Al", 0.9262, 0.0508, 0.3508], ["O", 0.3795, 0.5945, 0.7417], ["Al", 0.5885, 0.8264, 0.8668], ["Al", 0.4162, 0.2211, 0.3046], ["Al", 0.0226, 0.5507, 0.7445], ["Al", 0.5495, 0.0463, 0.6797], ["O", 0.1488, 0.9582, 0.7548], ["O", 0.5484, 0.6581, 0.8863], ["O", 0.6024, 0.8554, 0.0166], ["Al", 0.6859, 0.5976, 0.8243], ["Al", 0.3335, 0.9694, 0.284], ["O", 0.5836, 0.7023, 0.3829], ["O", 0.6331, 0.0808, 0.0635], ["Al", 0.3769, 0.7424, 0.7169], ["O", 0.5919, 0.1923, 0.6657], ["O", 0.0478, 0.9029, 0.0239], ["O", 0.4686, 0.27, 0.1651], ["Ca", 0.674, 0.237, 0.4719], ["O", 0.1466, 0.3088, 0.6193], ["Al", 0.946, 0.3076, 0.3495], ["Al", 0.7321, 0.4849, 0.6026], ["O", 0.7383, 0.2004, 0.8615], ["O", 0.0332, 0.713, 0.3928], ["O", 0.5652, 0.1572, 0.319], ["Al", 0.9297, 0.3148, 0.664], ["O", 0.3177, 0.9246, 0.4318], ["O", 0.834, 0.3763, 0.2639], ["Al", 0.6652, 0.2902, 0.7574], ["Al", 0.1734, 0.9766, 0.482], ["Ca", 0.1263, 0.4067, 0.1047], ["O", 0.6856, 0.3053, 0.1197], ["O", 0.2813, 0.9937, 0.956], ["O", 0.1055, 0.6057, 0.1916], ["O", 0.5025, 0.2219, 0.9121], ["O", 0.9885, 0.0954, 0.8922], ["O", 0.419, 0.5679, 0.4401]]}, "run_times": ["r²SCAN and HSE06 on the channel's crystal in our DFT code (4 atoms): 11 s on 16 vCPUs (Intel Xeon).", "melt and quench of the insulator on the channel with PET-MAD, 10 runs (302 atoms): 828 to 2,886 s each on 16 vCPUs (AMD EPYC, Intel Xeon).", "r²SCAN relaxation of the stack in our DFT code, 10 runs (392 atoms): 295 to 437 s each on 16 vCPUs (AMD EPYC, Intel Xeon).", "melt, quench and vibrations of the glass with PET-MAD, on its energy's gradient, 6 runs (125 atoms): 2,494 to 4,776 s each on 4 vCPUs (AMD EPYC, Intel Xeon).", "r²SCAN relaxation of the glass in our DFT code, 6 runs (125 atoms): 129 to 292 s each on 16 vCPUs (AMD EPYC, Intel Xeon).", "levels of the glass in our DFT code, once with HSE06 and twice with dielectric-dependent PBE0, 6 runs (125 atoms): 138 to 217 s each on 16 vCPUs (AMD EPYC)."]}